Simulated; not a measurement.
{"formula": "Th2H2SeS2", "space_group": "R-3m", "property": "one free layer's structure and bands, and the energy to peel it off the crystal", "method": {"name": "r²SCAN+rVV10, with HSE06 for the gap that is marked so", "program": "dft", "known_error": "In our tests its exfoliation energies lay within the wide scatter of measurements for three crystals and 35% under the one measurement for a fourth, the gaps of 11 monolayers were on average a fifth narrower than tunnelling spectra give on a substrate (which itself narrows them), and the ionisation energies of three dichalcogenides were within 0.15 eV of the usual values on a substrate, so that with the narrow gaps their affinities came out 0.4 to 0.6 eV too large, while wide-gap BN's ionisation energy was 1.5 eV too small. Those tests were all without HSE06."}, "notes": ["The layer's other figures leave out spin–orbit coupling.", "The shortest contact between the crystal's layers is S–S.", "The layer was relaxed with about 14 Å of vacuum between its images, keeping its symmetry, and wasn't tested for distortions or unstable vibrations. Its cell is converged to about 0.3% by its stress, with any steps made between relaxations in fixed cells.", "The space group and the ground state are the bulk crystal's, as are the sizes of the errors in the later notes, though their warnings about the method hold for the layer too.", "The remaining notes are on the crystal's structure and ground state.", "The gap in r²SCAN+rVV10 is typically 20 to 30% too narrow, by our tests."], "caution": "Some of these results are doubtful; see the notes after them.", "structure": {"free_layer": {"layer_group_in_its_standard_setting": "p-3m1", "cell": {"a": 4.023, "b": 4.023, "gamma": 120.0}, "columns": ["element", "x", "y", "height_Å"], "atoms": [["Th", 0.3333, 0.6667, -2.119], ["Th", 0.6667, 0.3333, 2.119], ["H", 0.6667, 0.3333, -1.913], ["H", 0.3333, 0.6667, 1.913], ["Se", 0.0, 0.0, 0.0], ["S", 0.0, 0.0, -3.636], ["S", 0.0, 0.0, 3.636]], "relaxed_in": "r²SCAN+rVV10"}, "bulk_crystal": {"cell": {"a": 4.023, "c": 30.713}, "sites": [["Th", "6c", 0, 0, 0.2644], ["H", "6c", 0, 0, 0.3956], ["Se", "3a", 0, 0, 0], ["S", "6c", 0, 0, 0.1182]], "relaxed_in": "r²SCAN+rVV10", "starting_structure": "a calculated one from the Alexandria database"}}, "values": {"exfoliation_energy_meV_per_Å2": 17.3, "exfoliation_energy_meV_per_atom": 35, "layer_band_gap_eV": 3.09, "layer_gap_is_direct": false, "layer_least_direct_gap_eV": 3.37, "layer_valence_top_at": "a point 0.5 of the way from Γ to K", "layer_conduction_bottom_at": "Γ", "layer_band_gap_hse06_eV": 3.63, "layer_band_gap_with_spin_orbit_eV": 3.03, "layer_ionisation_energy_eV": 7.52, "layer_electron_affinity_eV": 4.43, "layer_magnetic_order": "none", "layer_thickness_between_outermost_nuclei_Å": 7.27, "layer_strain_when_freed_percent": 0.0, "layer_spacing_in_the_crystal_Å": 10.24, "shortest_contact_between_layers_Å": 3.78}, "ground_state": {"method": "r²SCAN+rVV10", "program": "dft", "energy_above_hull_meV_per_atom": 43, "magnetic_order": "none"}, "notes_on_the_results": {"notes": ["Where the edges lie is less sure than the gap, since other valleys may come close.", "In HSE06, by the DFT code, at the same positions and without spin–orbit coupling, the layer's gap is 3.63 eV, indirect by 0.24 eV. The crystal's gap in HSE06 is 3.51 eV.", "In the DFT code's r²SCAN+rVV10, the layer's gap is 3.03 eV with spin–orbit coupling and 3.09 eV without."]}, "run_times": {"this_property": ["r²SCAN+rVV10 single point, 8 runs (7 atoms): from 8 s (108 k-points) to 14 s (36 k-points, cell with vacuum) on 4 vCPUs (Intel Xeon), summing to 82 s.", "r²SCAN+rVV10 relaxation in a fixed cell, 3 runs (7 atoms, 4 steps): from 10 s to 17 s (both of those: 36 k-points, cell with vacuum) on 4 vCPUs (Intel Xeon), summing to 40 s.", "r²SCAN+rVV10 single point with band energies, 4 runs (7 atoms, 36 k-points, cell with vacuum): from 16 s (bands at 33 k-points) to 22 s (bands at 55 k-points) on 4 vCPUs (Intel Xeon), summing to 74 s.", "HSE06 single point with band energies, 2 runs (7 atoms): 28 s (25 k-points, bands at 7 k-points, cell with vacuum) and 29 s (100 k-points, bands at 4 k-points) on 16 vCPUs (Intel Xeon).", "r²SCAN+rVV10+SOC single point with band energies (7 atoms, 25 k-points, bands at 11 k-points, cell with vacuum): 9 s on 16 vCPUs (Intel Xeon).", "Together these used 31 vCPU-minutes."]}}